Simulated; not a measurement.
{"formula": "Ca2LaIrO6", "space_group": "P2_1/c", "property": "magnetic ground state among collinear orders", "method": {"name": "r²SCAN", "program": "dft", "known_error": "On oxides and halides that come out as metals without a U in our tests, it told rightly whether a magnet has a net moment or is an antiferromagnet in 25 of 44, and gave moments to 32 of 38 that have no magnetic order. Its competing phases and elements may have used any of our builds. Put on one zero, their energies agreed within 0.13 meV per atom in nine of ten, but about one magnetic run in fifty ended in another state."}, "notes": ["The moments are spins alone, and a site's is that within a sphere whose radius is about 0.4 of its atom's shortest bond. That holds only a third to three quarters of a 4d or 5d ion's spin.", "A label such as O1 counts that element's sites, in the structure's order.", "The values with spin–orbit coupling rest on a further run, with no atom moved and the spins started along c. All the others leave it out.", "Without a U, r²SCAN can turn an insulating oxide or halide with moments into a metal.", "The magnetic orders were compared without spin–orbit coupling, which is strong on Ir, and can change which is lowest.", "r²SCAN can give a metal moments that are too large, or that the real one lacks, and can choose the wrong order."], "caution": "Some of these results are doubtful; see the notes after them.", "values": {"magnetic_order": "ferromagnetic", "kind_of_order_is_decided_in_this_method": false, "net_moment_μB_per_formula_unit": 2.0, "magnetisation_T": 0.17, "site_moments_μB": {"Ir": 0.87, "O1": 0.06, "O2": 0.07, "O3": 0.18}, "spin_polarisation_at_fermi_level_percent": -100, "whole_band_gap_of_the_insulating_spin_eV": 3.09, "with_spin_orbit": {"sizes_of_spin_moments_μB": {"Ir": 0.77, "O": 0.09}, "net_spin_moment_μB_per_formula_unit": 1.79}, "without_it_on_the_same_k_points": {"sizes_of_spin_moments_μB": {"Ir": 0.87, "O": {"from": 0.06, "to": 0.18}}, "net_spin_moment_μB_per_formula_unit": 2.0}, "list_of_orders": [{"order": "parallel spins", "energy_meV_per_magnetic_atom": 0}, {"order": "spins opposed in all of the Ir–Ir pairs at 5.61 Å, all at 5.77 Å and none at 5.96 Å", "energy_meV_per_magnetic_atom": 0.3}, {"order": "spins opposed in all of the Ir–Ir pairs at 5.61 Å, half at 5.77 Å and all at 5.96 Å", "energy_meV_per_magnetic_atom": 3.1}, {"order": "spins opposed in none of the Ir–Ir pairs at 5.61 Å, half at 5.77 Å and all at 5.96 Å", "energy_meV_per_magnetic_atom": 3.3}]}, "structure": {"cell": {"a": 5.61, "b": 5.961, "c": 9.981, "beta": 124.8}, "sites": [["Ca", "4e", 0.244, 0.0519, 0.734], ["La", "2a", 0, 0, 0], ["Ir", "2d", 0.5, 0, 0.5], ["O", "4e", 0.1555, 0.0734, 0.2744], ["O", "4e", 0.2512, 0.6706, 0.0464], ["O", "4e", 0.4236, 0.2303, 0.0788]], "relaxed_in": "r²SCAN", "starting_structure": "a calculated one from the Open Quantum Materials Database"}, "ground_state": {"method": "r²SCAN", "program": "dft", "energy_above_hull_meV_per_atom": 91}, "notes_on_the_results": {"notes": ["By their coarse meshes of k-points, the list's energies can be several meV off.", "The polarisation is averaged over about 0.1 eV, and is negative since it favours the minority spin.", "The magnetic order is undecided, since the lowest states are too close to rank with confidence. One of them has opposed spins and no net moment, and the values are for another.", "This is the lowest state found from nine collinear starts. The list's distances and energies, per Ir, are from rougher runs with fewer k-points, on the structure relaxed from parallel spins. With the two compared states relaxed and with the full k-points, the best other state lies within 0.1 meV per Ir of it. The gap depends on the order: in r²SCAN and on the same k-points, another state, with opposed spins and no net moment, has a gap of 0.41 eV. The list leaves out further states, from +4.0 up.", "It is a half-metal, with its gap in the majority spin.", "Spin–orbit coupling takes the ground state's density of states at the Fermi level from 0.06 to 0.11 per eV per atom.", "By the formula's charges, its Ir has four 5d electrons, and in an octahedron spin–orbit coupling usually leaves such an ion with no moment (J = 0). So the real crystal may well have no moments on Ir, and no order of them. In our tests K₂OsBr₆ and Ba₂YIrO₆ kept their moments even with the coupling, though both are really non-magnetic (Warzanowski et al., doi:10.1103/PhysRevB.108.125120, 2023; and Hammerath et al., arXiv:1707.06027, 2017)."]}}